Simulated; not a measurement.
{"conductor": "Ti (hcp)", "space_group": "P6_3/mmc (194)", "shape": "a free-standing (0001) film", "atoms_in_the_bare_cut's_repeat": "Ti2", "nominal_thickness_nm_at_r²SCAN's_lattice": 0.46, "series": ["The (0001) films of Ti (hcp)"], "about": "The ballistic conductance counts the channels that are open along the current, with the atoms at rest. It's the most that this perfect periodic structure could pass, with ideal contacts, and isn't a resistivity: a real line conducts far less once it's longer than a mean free path, and roughness can scatter its surface's states most.", "method": "Plane-wave PAW DFT in VASP, in r²SCAN, PBEsol and RPBE, at 450 eV, with the datasets Ti_pv, about 15 Å of vacuum and no dipole correction. The structure is r²SCAN's, and in PBEsol and RPBE it's scaled evenly to that method's own bulk volume, without being relaxed again. The self-consistent run, which gives the work function, has a Gaussian smearing of 0.06 eV, and k-points that span 60 Å or more. In its fixed potential we took the bands and their slopes at 882 k-points in r²SCAN, on a mesh that is 5 times as fine near the Fermi level. Our own script then continued each level linearly across its cell of that mesh, found the chemical potential at 300 K, and averaged the number of open channels over the electrons' energies. The bulk's values are calculated likewise, along the same direction. The nominal thickness is that of a layer that holds the conductor's atoms at the bulk's mean volume for an atom. The excess energy is at 0 K, over as much of the bulk crystal as its atoms make. 1 fΩ m² is 10⁻¹⁵ Ω m², and one quantum is 77.5 µS.", "structure_found_by": "It's a flat cut through the crystal. It keeps r²SCAN's bulk lattice along its plane, in the shortest repeat. PBEsol relaxed all its atoms, both as cut and from a shaken start with no symmetry. The shaken one ended no lower, to within 3 meV, so r²SCAN then relaxed the other. Longer repeats and other packings weren't searched, so it needn't be the lowest form, and a real film might reconstruct or break up. r²SCAN's relaxation has 0.1 eV of smearing, and k-points that span 40 Å or more. With those it also tried a start with parallel moments and one with mixed signs. The cell is 0.228 eV lower with moments, so it was relaxed again with them, and the other methods start from those. Each method's final run also started from larger moments, whose state is taken, with no further relaxation, if it's over 3 meV lower. Another magnetic order may be lower still.", "tests": "Our sums gave free electrons' exact conductance within 1% in one, two and three dimensions, but they can miscount at a node or a small gap, usually upwards, unless the mesh there is very fine. Several metals' bulk conductances are within about 1% of those that a second code, our DFT code, gave by another method, and CoSi's and CuAl2's within 3%. A finer mesh moved most tested bulks' by at most about 1%. In seven films, of Cu, Ru, Mo, NiAl, MoP, CoSi and NbAs, a cutoff of 600 eV, 5 Å more vacuum, denser k-points or a finer mesh for the bands moved r²SCAN's conductance by at most 1.1%, its excess energy by 0.4% and its work function by 0.03 eV (0.7%). ", "lab_check": "The conductance hasn't been checked against measurements. The work functions missed our check, on 24 clean faces of ten elements, in films of 1.5 nm or more, against Derry, Kern and Worth's recommended values (as arXiv:1902.07811 quotes them). On average r²SCAN's were 0.28 eV (5.9%) off, PBEsol's 0.20 eV (4.2%) and RPBE's 0.41 eV (8.7%), mostly too low, where our mark was 5%. Their changes between faces were 38 to 43% off, against a mark of 35%, though about 89% had the right sign.", "doubts": ["Some of these results are doubtful; see the notes after them."], "results": {"r²SCAN": {"ballistic_conductance_along": {"[11-20]": {"in_quanta_of_2e2_over_h_per_nm_of_width": 2.52, "per_area_of_the_cross_section_per_fOhm_m2": 0.421, "the_bulk's_per_fOhm_m2": 0.612, "over_the_bulk's": 0.689, "quanta_with_the_chemical_potential_shifted_by_eV": {"-0.2": 3.13, "-0.1": 2.4, "+0.1": 2.71, "+0.2": 2.92}, "percent_in_the_up_spin": 50, "conductivity_over_the_bulk's_if_all_states_had_one_lifetime": 0.651}, "[1-100]": {"in_quanta_of_2e2_over_h_per_nm_of_width": 2.52, "per_area_of_the_cross_section_per_fOhm_m2": 0.42, "the_bulk's_per_fOhm_m2": 0.595, "over_the_bulk's": 0.707, "quanta_with_the_chemical_potential_shifted_by_eV": {"-0.2": 3.08, "-0.1": 2.38, "+0.1": 2.7, "+0.2": 2.9}, "percent_in_the_up_spin": 50, "conductivity_over_the_bulk's_if_all_states_had_one_lifetime": 0.651}}, "density_of_states_at_the_chemical_potential_per_eV_and_atom_of_the_conductor": 0.48, "the_bulk's_density_of_states": 0.801, "work_function_eV": 4.01, "excess_energy_eV_per_atom": 0.842, "excess_energy_per_nominal_surface_J_m2": 1.81, "moments_in_the_atoms'_spheres_muB": {"least": -1.06, "most": 1.06, "sum": 0.0}}, "PBEsol": {"lengths_scaled_by": 0.9885, "ballistic_conductance_along": {"[11-20]": {"in_quanta_of_2e2_over_h_per_nm_of_width": 8.74, "per_area_of_the_cross_section_per_fOhm_m2": 1.48, "the_bulk's_per_fOhm_m2": 0.653, "over_the_bulk's": 2.26, "quanta_with_the_chemical_potential_shifted_by_eV": {"-0.2": 6.03, "-0.1": 7.29, "+0.1": 7.47, "+0.2": 6.78}, "percent_in_the_up_spin": 50, "conductivity_over_the_bulk's_if_all_states_had_one_lifetime": 1.62}, "[1-100]": {"in_quanta_of_2e2_over_h_per_nm_of_width": 8.58, "per_area_of_the_cross_section_per_fOhm_m2": 1.45, "the_bulk's_per_fOhm_m2": 0.63, "over_the_bulk's": 2.3, "quanta_with_the_chemical_potential_shifted_by_eV": {"-0.2": 5.66, "-0.1": 7.03, "+0.1": 7.42, "+0.2": 6.58}, "percent_in_the_up_spin": 50, "conductivity_over_the_bulk's_if_all_states_had_one_lifetime": 1.62}}, "density_of_states_at_the_chemical_potential_per_eV_and_atom_of_the_conductor": 2.58, "the_bulk's_density_of_states": 0.924, "work_function_eV": 4.29, "excess_energy_eV_per_atom": 0.941, "excess_energy_per_nominal_surface_J_m2": 2.07, "moments_in_the_atoms'_spheres_muB": {"least": -0.51, "most": 0.51, "sum": 0.0}}, "RPBE": {"lengths_scaled_by": 1.0106, "ballistic_conductance_along": {"[11-20]": {"in_quanta_of_2e2_over_h_per_nm_of_width": 3.04, "per_area_of_the_cross_section_per_fOhm_m2": 0.503, "the_bulk's_per_fOhm_m2": 0.62, "over_the_bulk's": 0.811, "quanta_with_the_chemical_potential_shifted_by_eV": {"-0.2": 4.76, "-0.1": 4.28, "+0.1": 3.51, "+0.2": 4.94}, "percent_in_the_up_spin": 50, "conductivity_over_the_bulk's_if_all_states_had_one_lifetime": 0.654}, "[1-100]": {"in_quanta_of_2e2_over_h_per_nm_of_width": 3.05, "per_area_of_the_cross_section_per_fOhm_m2": 0.505, "the_bulk's_per_fOhm_m2": 0.601, "over_the_bulk's": 0.839, "quanta_with_the_chemical_potential_shifted_by_eV": {"-0.2": 4.6, "-0.1": 4.24, "+0.1": 3.48, "+0.2": 4.91}, "percent_in_the_up_spin": 50, "conductivity_over_the_bulk's_if_all_states_had_one_lifetime": 0.654}}, "density_of_states_at_the_chemical_potential_per_eV_and_atom_of_the_conductor": 0.941, "the_bulk's_density_of_states": 0.956, "work_function_eV": 3.93, "excess_energy_eV_per_atom": 0.791, "excess_energy_per_nominal_surface_J_m2": 1.66, "moments_in_the_atoms'_spheres_muB": {"least": -0.85, "most": 0.85, "sum": 0.0}}}, "agreement_on_the_conductance_per_area": {"[11-20]": {"range_across_methods_as_percent_of_their_mean": 132, "it_is": "above the bulk's in some methods, and below it in others"}, "[1-100]": {"range_across_methods_as_percent_of_their_mean": 130, "it_is": "above the bulk's in some methods, and below it in others"}}, "inside_the_film": {"about": "In r²SCAN. The shares of the conductance along [11-20] weigh each state by its projections on the atoms' spheres, which favour d orbitals.", "layers": 2, "spacings_of_the_top_layers_in_the_bulk_and_here_A": [[2.319, 2.141]], "percent_of_the_conductance_by_layer_from_the_top": [["Ti", 50.0], ["Ti", 50.0]]}, "structure_in_r²SCAN": {"repeat_A": [[2.9357, 0.0, 0.0], [1.4679, 2.5424, 0.0]], "currents'_directions": {"[11-20]": [1.0, 0.0, 0.0], "[1-100]": [0.0, -1.0, 0.0]}, "atoms_A": [["Ti", 2.936, 1.695, 7.579], ["Ti", 1.468, 0.847, 9.721]], "their_moments_muB": [-1.06, 1.06]}, "notes_on_the_results": {"doubts": ["It has moments in r²SCAN, unlike the bulk in these runs. r²SCAN tends to overestimate a metal's moments, so they may be too large or spurious."]}, "run_times": ["r²SCAN relaxation of a bulk crystal, in VASP, 2 runs (2 atoms): 20 to 37 s each on 16 vCPUs (Intel Xeon).", "r²SCAN bands of a bulk crystal, in VASP (2 atoms): 178 s on 16 vCPUs (AMD EPYC).", "PBEsol relaxation of a bulk crystal, in VASP, 2 runs (2 atoms): 11 to 24 s each on 16 vCPUs (AMD EPYC, Intel Xeon).", "PBEsol bands of a bulk crystal, in VASP (2 atoms): 70 s on 16 vCPUs (AMD EPYC).", "RPBE relaxation of a bulk crystal, in VASP, 2 runs (2 atoms): 8 to 22 s each on 16 vCPUs (AMD EPYC, Intel Xeon).", "RPBE bands of a bulk crystal, in VASP (2 atoms): 111 s on 16 vCPUs (Intel Xeon).", "PBEsol relaxation of a film, in VASP, 2 runs (2 atoms): 38 to 50 s each on 16 vCPUs (Intel Xeon).", "r²SCAN relaxation of a film, in VASP, 2 runs (2 atoms): 73 to 164 s each on 16 vCPUs (AMD EPYC, Intel Xeon).", "r²SCAN single point of a film, in VASP, 3 runs (2 atoms): 81 to 146 s each on 16 vCPUs (AMD EPYC, Intel Xeon).", "r²SCAN bands of a film, in VASP (2 atoms): 854 s on 16 vCPUs (AMD EPYC).", "r²SCAN single point of a bulk crystal, in VASP (2 atoms): 41 s on 16 vCPUs (AMD EPYC).", "PBEsol bands of a film, in VASP (2 atoms): 335 s on 16 vCPUs (Intel Xeon).", "PBEsol single point of a film, in VASP (2 atoms): 48 s on 16 vCPUs (AMD EPYC).", "PBEsol single point of a bulk crystal, in VASP (2 atoms): 23 s on 16 vCPUs (AMD EPYC).", "RPBE bands of a film, in VASP (2 atoms): 624 s on 16 vCPUs (AMD EPYC).", "RPBE single point of a film, in VASP (2 atoms): 58 s on 16 vCPUs (Intel Xeon).", "RPBE single point of a bulk crystal, in VASP (2 atoms): 43 s on 16 vCPUs (Intel Xeon)."]}